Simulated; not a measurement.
{"formula": "Ca2Cu5Si3", "space_group": "Ibam", "property": "Bader charges", "method": {"name": "r²SCAN, with Bader's analysis of the density", "program": "our DFT code", "known_error": "In our tests on over 100 crystals, our DFT code's and VASP's mean charges of an element differed by 0.01 e in the median, and by about 0.3 e at most, in perchlorates, where our DFT code's match a calculation with all the electrons."}, "notes": ["Sites are numbered by element in the order of the structure's list, and are given only where an element's atoms differ by 0.05 e or more.", "A Bader charge is not an oxidation state: in a salt it's usually smaller, and in an alloy it also counts how the atoms share the space.", "Our own script averages the atoms' charges, and gives any maximum of the density on a bond between two like atoms of a non-metal or metalloid to those atoms.", "Electrons between the atoms, as in an electride, count as an atom's unless the density has a maximum there."], "structure": {"cell": {"a": 9.879, "b": 11.267, "c": 5.755}, "sites": [["Ca", "8j", 0.2439, 0.1253, 0], ["Cu", "4a", 0, 0, 0.25], ["Cu", "8g", 0, 0.2539, 0.25], ["Cu", "8j", 0.1383, 0.385, 0], ["Si", "4b", 0.5, 0, 0.25], ["Si", "8j", 0.1254, 0.8703, 0]], "relaxed_in": "r²SCAN", "starting_structure": "a calculated one from the Alexandria database"}, "values": {"mean_charges_e": {"Ca": 1.4, "Cu": -0.38, "Si": -0.29}, "charges_of_unlike_sites_e": {"Cu1": -0.32, "Cu2": -0.27, "Cu3": -0.53, "Si1": -0.14, "Si2": -0.37}, "mean_basin_volumes_Å3": {"Ca": 13.0, "Cu": 15.8, "Si": 18.5}}, "ground_state": {"method": "r²SCAN", "program": "our DFT code", "energy_above_hull_meV_per_atom": 45, "magnetic_order": "none"}, "run_times": {"this_property": ["Our DFT code, r²SCAN single point with Bader charges (20 atoms, 288 k-points): 24 s on 16 vCPUs (AMD EPYC)."]}}